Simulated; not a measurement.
{"formula": "BiGaO3", "space_group": "Pmc2_1", "property": "electronic permittivity and Born charges", "method": {"name": "HSE06 perturbation theory, with the ions held, on the structure from r²SCAN", "program": "dft", "known_error": "In our tests of HSE06 on 19 crystals without moments, the electronic permittivity was typically 2% from the measured one, and at worst 35% too low."}, "notes": ["The indices and the reflectance, at normal incidence, hold well below the gap and above the vibrations, and the polarisability is by Clausius and Mossotti's relation. A single permittivity is a mean over directions, and the single index and the reflectance follow from the mean electronic permittivity. The principal indices are listed lowest first, and the birefringence is their spread.", "Tensors have x along a and y in the plane of a and b, and a Born tensor is that of the atom at its site's listed position, with a row for each direction of the field. An element's sites are numbered in the structure's order.", "The structure's stability wasn't tested in HSE06.", "The values leave out spin–orbit coupling.", "The remaining notes are on the crystal's structure and ground state.", "With spin–orbit coupling a gap in r²SCAN is usually too narrow, so it needn't be nearer the real one than the gap without."], "caution": "The crystal's structure or ground state is in some doubt; see the notes after the results.", "structure": {"cell": {"a": 3.641, "b": 5.855, "c": 6.032}, "sites": [["Bi", "2a", 0, 0.1735, 0], ["Ga", "2b", 0.5, 0.3084, 0.4327], ["O", "2a", 0, 0.2294, 0.3598], ["O", "2b", 0.5, 0.0381, 0.6175], ["O", "2b", 0.5, 0.4377, 0.1147]], "relaxed_in": "r²SCAN", "starting_structure": "a calculated one from the Alexandria database"}, "values": {"electronic_permittivity": 4.9, "refractive_index": 2.21, "principal_refractive_indices": [2.144, 2.164, 2.329], "birefringence": 0.185, "reflectance_below_the_gap": 0.143, "electronic_polarisability_Å3_per_formula_unit": 8.68, "electronic_permittivity_tensor": [[5.42, 0, 0], [0, 4.68, 0], [0, 0, 4.6]], "born_charges_e": [{"site": "Bi", "mean": 4.43, "tensor": [[5.61, 0, 0], [0, 3.89, 0.68], [0, 0.82, 3.8]]}, {"site": "Ga", "mean": 3.29, "tensor": [[3.04, 0, 0], [0, 3.59, 0.21], [0, 0.04, 3.22]]}, {"site": "O1", "mean": -2.47, "tensor": [[-2.57, 0, 0], [0, -2.15, -0.04], [0, 0.26, -2.7]]}, {"site": "O2", "mean": -2.65, "tensor": [[-3.49, 0, 0], [0, -2.33, -0.09], [0, 0.03, -2.14]]}, {"site": "O3", "mean": -2.59, "tensor": [[-2.59, 0, 0], [0, -3.0, 0.19], [0, 0.37, -2.19]]}]}, "ground_state": {"method": "r²SCAN", "program": "dft", "energy_above_hull_meV_per_atom": 42, "magnetic_order": "none"}, "notes_on_the_results": {"notes": ["The remaining notes are on the crystal's structure and ground state.", "Another structure of this formula, a measured one (COD 4002370) in space group Pcca, lies 26 meV per atom below the crystal.", "Without spin–orbit coupling, a wide gap in r²SCAN of an oxide of Bi is typically within about 10% of the measured edge of absorption."]}, "run_times": {"this_property": ["HSE06 single point (10 atoms, 24 k-points): 11 s on 16 vCPUs (Intel Xeon).", "HSE06 DFPT permittivity and Born charges with their ground state (10 atoms, 24 k-points, further k-points of its own for the field's response): 26 s on 16 vCPUs (AMD EPYC).", "Together these used 9.9 vCPU-minutes."]}}